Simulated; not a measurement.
{"formula": "PrPtSi", "space_group": "I4_1md", "property": "orbital make-up of the electronic states", "method": {"name": "r²SCAN, with Löwdin's projections of the states", "program": "our DFT code", "known_error": "In our tests on 61 crystals, our DFT code and VASP agreed within 0.05 eV on a centre and 1 point on a share nine times in ten, but another choice of orbitals often changes a share by 10 to 60% of itself, and typically moves a centre by 0.1 eV, or by 0.3 for an early metal's d and 0.7 for a metal's p."}, "notes": ["Our DFT code projects the states on free atoms' orbitals, made orthogonal by Löwdin's method, and our own script averages over energy, so counts and shares are approximate.", "A shell's centre is the mean energy of the middle 80% of its filled states, over all its element's atoms, and its marks are the means around their 10% and 90% points. Its count includes its share of the bonds, so a formally empty shell has one too.", "Energies are from the Fermi level, and states are counted down to −12 eV, or −17 for Pr 5d and Si 3p. A shell may have gaps between its marks, so its centre is a mean and needn't be a level. Weight in a distant band can pull a mark far out, and the centre too.", "Densities of states are of both spins, and are converged to about 5%, except beside narrow peaks and in dips. Those at the Fermi level are averaged over about 0.1 eV, so beside a steep edge they take in its tail.", "The rest of the states lies in shells that aren't named, such as most elements' outer s, or in no orbital, as between the atoms. Most metals' empty p shells aren't projected on, so their neighbours' counts and shares take in part of that weight.", "The d shell of Pr is wide enough to take in part of the neighbours' states, so its weight in the filled states and at the Fermi level can be too high.", "These states are calculated without spin–orbit coupling, which would split Pt 5d.", "The remaining notes are on the crystal's structure and ground state.", "Pr is calculated as trivalent, with its 4f electrons held in the core, so their moment and levels are left out. Its PAW file is pslibrary's, regenerated with an added f projector that was set by agreement with VASP.", "The ground state's values with spin–orbit coupling are our DFT code's without it, plus the changes that VASP finds in r²SCAN, since our DFT code can't add it with our PAW files that hold 4f electrons in the core."], "caution": "The crystal's structure or ground state is in some doubt; see the notes after the results.", "structure": {"cell": {"a": 4.241, "c": 14.456}, "sites": [["Pr", "4a", 0, 0, 0], ["Pt", "4a", 0, 0, 0.4123], ["Si", "4a", 0, 0, 0.5807]], "relaxed_in": "r²SCAN", "starting_structure": "a calculated one from the Materials Project"}, "values": {"filled_shells": {"Pr 5d": {"electrons_per_atom": 2.1, "centre_eV": -2.62, "lower_mark_eV": -6.9, "upper_mark_eV": -0.3}, "Pt 5d": {"electrons_per_atom": 9.0, "centre_eV": -3.82, "lower_mark_eV": -5.2, "upper_mark_eV": -2.2}, "Si 3p": {"electrons_per_atom": 3.0, "centre_eV": -2.9, "lower_mark_eV": -5.5, "upper_mark_eV": -0.5}}, "states_at_the_fermi_level_per_eV_per_atom": 0.67, "mean_states_per_eV_per_atom_in_ranges_from_the_fermi_level": {"−1.5 to 0 eV": 0.65, "−0.3 to 0 eV": 0.58, "0 to 0.3 eV": 0.67, "0 to 1.5 eV": 0.57}, "shares_at_the_fermi_level_percent": {"Pr 5d": 40, "Si 3p": 34, "Pt 5d": 16, "the rest": 10}, "states_at_the_fermi_level_per_eV_per_atom_of_its_element": {"Pr 5d": 0.81, "Pt 5d": 0.32, "Si 3p": 0.67}}, "ground_state": {"method": "r²SCAN", "program": "our DFT code", "energy_above_hull_meV_per_atom": 0, "magnetic_order_without_4f_moments": "none"}, "notes_on_the_results": {"notes": ["Within 1.5 eV of the Fermi level the density of states, per eV and atom and averaged over about 0.1 eV, is highest (0.77) at −0.95 eV. It stays above half of that from −1.58 to +1.33 eV, which reaches beyond those 1.5 eV. Within 1.5 eV of the Fermi level it is lowest (0.23) at the upper end of that range.", "The remaining notes are on the crystal's structure and ground state.", "Learned potentials relaxed some other structures of this formula and put them higher, and DFT didn't calculate them, so one may still be lower."]}, "run_times": {"this_property": ["Our DFT code, r²SCAN single point with density of states (6 atoms, 9×9×9 k-mesh, 16×16×16 k-mesh for the density of states): 22 s on 16 vCPUs (AMD EPYC)."]}}